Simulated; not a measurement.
{"material": "amorphous Si₆₉B₃₁ oxynitride with 34% N", "nominal_atomic_percent": {"B": 12.03, "N": 20.81, "O": 40.39, "Si": 26.78}, "how_its_cells_were_made": "The learned potential PET-MAD-S 1.6 cooled 6 melts of about 100 atoms (starting temperature 4200 to 4500 K) at 110 to 120 K/ps, with its pressure corrected to DFT's, to 45% of their starting temperature, and then to 300 K in a few ps. VASP, in r²SCAN+rVV10 without spin, then relaxed each glass's atoms and volume at 0 K. Springs kept the hot anions from pairing. So fast a quench leaves more disorder than a real glass has, and the composition may really crystallise or unmix.", "caution": "Some of these results are doubtful; see the notes after them.", "cell": "Number 6 of 6. One cell's values scatter about the glass's.", "atoms_in_the_cell": {"B": 12, "N": 20, "O": 40, "Si": 26}, "structure": {"method": "A learned potential's quench, last relaxed in r²SCAN+rVV10 by our DFT code.", "cubic_cell_side_angstrom": 10.642, "positions_angstrom": {"B": [[7.59, 4.05, 0.74], [9.11, 2.53, 7.88], [4.07, 6.34, 1.97], [10.03, 1.54, 3.8], [0.32, 9.07, 2.22], [9.48, 9.78, 4.25], [3.62, 4.85, 0.32], [5.91, 4.98, 3.1], [5.18, 7.8, 7.0], [7.83, 5.96, 4.44], [9.4, 1.01, 0.43], [6.21, 2.03, 4.38]], "N": [[2.58, 2.12, 6.82], [8.74, 3.7, 1.59], [10.57, 5.93, 1.19], [7.09, 2.2, 3.19], [2.45, 3.26, 3.92], [10.53, 1.24, 10.48], [6.78, 2.94, 0.32], [3.22, 1.77, 2.1], [3.09, 5.32, 1.63], [5.51, 6.1, 2.25], [2.91, 8.44, 9.27], [7.3, 4.88, 3.67], [5.07, 2.36, 8.43], [10.49, 2.46, 7.89], [3.72, 5.82, 9.95], [7.83, 2.57, 7.98], [4.6, 6.86, 7.9], [0.98, 4.28, 6.07], [5.72, 7.49, 10.43], [0.95, 3.69, 1.72]], "O": [[5.47, 9.79, 9.15], [7.33, 5.35, 0.47], [0.66, 1.27, 5.68], [9.11, 7.22, 9.88], [4.02, 9.96, 2.96], [4.29, 3.66, 0.12], [1.75, 6.21, 8.06], [4.98, 4.0, 3.29], [8.04, 7.43, 1.6], [1.26, 5.7, 3.57], [3.68, 7.63, 1.87], [4.49, 8.37, 5.97], [5.69, 0.72, 1.45], [6.44, 8.29, 7.25], [2.17, 2.49, 9.4], [2.97, 5.59, 5.57], [1.76, 10.59, 7.86], [9.57, 2.86, 4.05], [8.83, 9.04, 5.2], [0.16, 8.74, 8.68], [1.65, 9.29, 2.06], [6.56, 0.31, 7.19], [4.9, 1.65, 4.17], [9.24, 0.49, 4.19], [6.53, 2.37, 5.67], [9.18, 6.26, 4.72], [3.29, 4.27, 7.83], [9.04, 7.39, 7.21], [10.38, 9.16, 3.45], [6.07, 4.79, 9.09], [7.09, 6.91, 5.15], [8.21, 9.43, 8.7], [2.61, 8.06, 4.18], [3.84, 10.03, 0.44], [1.91, 8.32, 6.75], [10.26, 8.65, 1.13], [8.3, 0.77, 1.09], [2.85, 10.32, 5.42], [10.44, 3.86, 9.99], [0.5, 1.36, 3.01]], "Si": [[4.46, 8.92, 10.07], [2.24, 5.11, 6.96], [6.65, 6.73, 1.08], [4.14, 0.36, 1.72], [5.59, 3.37, 9.77], [9.28, 8.2, 8.6], [3.34, 2.69, 8.2], [6.96, 1.68, 1.53], [9.51, 7.26, 0.82], [1.67, 2.43, 2.58], [10.21, 4.23, 0.91], [6.7, 9.64, 8.1], [8.26, 3.46, 3.25], [0.91, 2.67, 6.55], [1.4, 5.34, 2.0], [6.45, 1.93, 7.28], [1.91, 4.7, 4.65], [0.52, 2.45, 9.51], [2.98, 8.7, 5.6], [8.57, 7.51, 5.67], [3.07, 6.81, 8.79], [5.29, 6.19, 9.31], [2.02, 0.61, 6.4], [3.98, 2.73, 3.39], [1.66, 9.03, 8.23], [2.98, 8.76, 2.78]]}}, "density": {"method": "The volume that VASP's r²SCAN+rVV10 gave after the learned potential's quench.", "known_error": "It was 4% from the measured density (root mean square) in 45 oxide glasses and dense films.", "g_per_cm3": 2.45}, "thermal_conductivity": {"method": "Calculated by the harmonic theory of Allen and Feldman, in r²SCAN+rVV10 without spin, by our plane-wave PAW DFT code. That relaxed the cell's atoms again at its volume, to 0.003 eV/Å, and found its force constants by perturbation theory, at 500 eV and Γ. They were interpolated to 4×4×4 wavevectors, with the long-ranged forces of the Born charges. A mode's diffusivity sums its couplings to the others by the heat flux, and we gave that sum's delta function a Gaussian's standard deviation of 1.8 meV, which is four spacings of the lower half of the modes. The modes have Bose–Einstein statistics, and the structure is frozen at every temperature. Anharmonicity, the long free paths of sound waves, any electrons' heat and a film's interfaces are left out.", "known_error": "It usually reads low, and it failed its check on films. For about 55 bulk oxide glasses at room temperature, it gave a median 0.8 of the measured value, and 0.65 to 1.1 for eight in ten. About a quarter of those were measured as diffusivities, which we multiplied by our own heat capacities. For 19 oxide and nitride films the median was 0.8 too, but that range was 0.5 to 1.6, and it predicted the changes between one laboratory's films no better than assuming none. In–Zn and In–Ga–Zn oxides read 0.45 to 0.75, and no oxide of Hf or Zr could be checked. Other temperatures are nearly unchecked, and the cold values can be much lower still, as Si₃N₄'s was at 100 K.", "at_300_k_w_per_m_k": 0.94, "along_x_y_and_z_at_300_k_w_per_m_k": [1.06, 0.864, 0.896], "by_temperature_w_per_m_k": {"100 K": 0.407, "150 K": 0.6, "200 K": 0.745, "250 K": 0.855, "300 K": 0.94, "400 K": 1.06, "500 K": 1.14, "600 K": 1.19}}, "dielectric_response": {"method": "Perturbation theory in r²SCAN+rVV10 by our DFT code, on a shifted 2×2×2 mesh, with the ions' part from the harmonic modes at Γ. One soft mode can dominate that part in a cell.", "known_error": "These weren't themselves checked against measurements. In 356 oxide cells both constants were a median 2% above those of a method in VASP, whose static constant erred by about 25% against measured oxides. That one was 1.6 to 1.8 times too high for five of nine films with much La or Zr, and only 0.4 to 0.6 of the four highest measured constants, those of Nb₂O₅, SrTa₂O₆, LaLuO₃ and a bismuth borate.", "electronic_dielectric_constant": 2.74, "static_dielectric_constant": 4.97, "mean_born_charges_e": {"B": 2.12, "N": -2.03, "O": -1.71, "Si": 3.21}}, "notes_on_the_results": {"caution": ["In this cell, as last relaxed in r²SCAN+rVV10 by our DFT code, boron has only two neighbours within 2 Å at 2 of 12 sites. The learned potential's fast quench often leaves such atoms, which a real glass needn't have. In r²SCAN+rVV10, cells with them typically have a harmonic mode at 1,800 to 2,100 cm⁻¹, which cells without them lack."]}, "run_times": ["r²SCAN+rVV10 relaxation, perturbation theory with a field and Allen–Feldman sums in our DFT code (98 atoms): 368 s on 16 vCPUs (AMD EPYC)."]}